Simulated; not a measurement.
{"formula": "Mn3Se4", "space_group": "P-1", "property": "relaxed structure and formation energy", "method": {"name": "r²SCAN", "program": "dft", "known_error": "On magnetic metals in our tests, it missed measured formation enthalpies by 0.08 eV per atom and volumes by 2% on average. Its competing phases and elements may have used any of our builds. Put on one zero, their energies agreed within 0.13 meV per atom in nine of ten, but about one magnetic run in fifty ended in another state."}, "notes": ["A learned potential took the relaxation's first steps, and DFT finished it. No distortion of lower symmetry was looked for, except any that an order of spins or orbitals brings, so the crystal may be unstable against one.", "The hull is built from a list of measured and predicted phases of these elements, in the same method. Most of those were relaxed by a learned potential and then loosely by DFT, which in a few left the potential's cell as it was.", "In our tests the cohesive energies of 22 transition metals missed by 0.4 eV per atom on average, and a compound carries its elements' errors in proportion.", "A label such as Mn1 counts that element's sites, in the structure's order.", "r²SCAN can give a metal moments that are too large, or that the real one lacks, and can choose the wrong order.", "r²SCAN's large moments on Mn made several metals' volumes over 5% too large in our tests."], "caution": "Some of these results are doubtful; see the notes after them.", "values": {"formation_energy_eV_per_atom": -0.802, "energy_above_hull_meV_per_atom": 24, "cohesive_energy_eV_per_atom": 3.63, "band_gap_eV": 0.0, "states_at_fermi_level_per_eV_per_atom": 0.11, "unenhanced_sommerfeld_coefficient_mJ_per_K2_per_mol_of_atoms": 0.26, "density_g_per_cm3": 5.38, "volume_Å3_per_atom": 21.19, "magnetic_order": "antiferromagnetic", "kind_of_order_is_decided_in_this_method": false, "net_moment_μB_per_formula_unit": 0.0, "dimensions_of_bonding": 3, "is_polar": false, "nearest_neighbours_Å": {"Mn–Se": 2.48}, "neighbours": {"Mn1": "6 Se (2 at 2.65 and 4 at 2.67 Å) [MnSe₆ octahedron, angles 83 to 97°]", "Mn2": "6 Se (5 at 2.48 to 2.65 and 1 at 3.27 Å) and 1 Mn at 3.28 Å [MnSe₆ octahedron, uneven bonds, angles 79 to 101°]", "Se1": "4 Mn at 2.48 to 2.67 Å", "Se2": "5 Mn (4 at 2.52 to 2.67 and 1 at 3.27 Å)"}, "lowest_mixture_of_other_formulas": [{"formula": "MnSe", "space_group": "F-43m", "share_of_atoms": 0.571, "formation_energy_eV_per_atom": -0.94, "structure_is_from": "the Materials Project"}, {"formula": "MnSe2", "space_group": "P-3m1", "share_of_atoms": 0.429, "formation_energy_eV_per_atom": -0.675, "structure_is_by_analogy": true}], "energy_above_that_mixture_meV_per_atom": 24}, "structure": {"cell": {"a": 3.88, "b": 6.433, "c": 6.755, "alpha": 64.99, "beta": 76.11, "gamma": 84.29}, "sites": [["Mn", "1a", 0, 0, 0], ["Mn", "2i", 0.3147, 0.2932, 0.4634], ["Se", "2i", 0.1086, 0.4485, 0.7535], ["Se", "2i", 0.3885, 0.0325, 0.2634]], "relaxed_in": "r²SCAN", "before_relaxation": {"source": "a calculated one from the Open Quantum Materials Database", "space_group": "C2/m", "cell": {"a": 13.079, "b": 3.589, "c": 6.319, "beta": 118.79}, "sites": [["Mn", "2a", 0, 0, 0], ["Mn", "4i", 0.2519, 0, 0.2812], ["Se", "4i", 0.116, 0, 0.4562], ["Se", "4i", 0.3666, 0, 0.0334]]}}, "notes_on_the_results": {"notes": ["The states at the Fermi level are averaged over about 0.1 eV. Its bands overlap so little that this average may be what gives it most of them, so they and the Sommerfeld coefficient are only rough.", "The crystal's relaxation began in space group C2/m with 7 atoms in the primitive cell, and didn't keep that symmetry.", "Through its 6 Se, Mn1 shares faces with 2 Mn, edges with 2 Mn, and corners with 12 Mn (Mn–Se–Mn 122 to 135°). Through its 6 Se, Mn2 shares a face with 1 Mn, edges with 6 Mn, and corners with 6 Mn (Mn–Se–Mn 122 to 135°).", "The formation energy is relative to antiferromagnetic δ-Mn (lower in r²SCAN than its usual form) and trigonal Se.", "The MnSe in the mixture lies 40 meV per atom below its usual form, which is in space group Fm-3m (COD 1541251).", "The MnSe₂ in the mixture lies 46 meV per atom below a measured form, which is in space group Pa-3 (COD 1010097).", "Another structure of this formula, one built by analogy with a form of Co₃Se₄, in space group Fd-3m, lies 5 meV per atom above the crystal, which counts as a tie, and its volume is about 6% larger.", "The magnetic order is undecided, since the lowest states are too close to rank with confidence.", "Against the structure on which the magnetic orders were first compared, the lowest one's relaxation strains the crystal by up to 9.0% and shifts atoms by up to 0.18 Å.", "It has no gap, as the valence and conduction bands overlap, by at least 0.18 eV.", "Its bands, in r²SCAN, touch or overlap only slightly, and that functional can close a real gap."]}, "run_times": {"relaxation_and_ground_state": ["The learned potential PET-OMat, first guess at the structure, which DFT may not use (7 atoms): 14 s on 4 vCPUs (AMD EPYC).", "r²SCAN single point (7 atoms, 64 k-points, spin-polarised): 10 s on 4 vCPUs (AMD EPYC).", "r²SCAN single point, 37 runs (spin-polarised): from 8 s (7 atoms, 324 k-points, light settings) to 55 s (28 atoms, 192 k-points) on 16 vCPUs (AMD EPYC), summing to 11 min.", "r²SCAN relaxation, 9 runs (spin-polarised): from 23 s (7 atoms, 288 k-points, 7 steps) to 1.9 min (14 atoms, 150 k-points, 10 steps) on 16 vCPUs (AMD EPYC), summing to 6.6 min.", "r²SCAN single point with band energies, 3 runs (14 atoms, 384 k-points, spin-polarised): from 51 s (bands at 30 k-points) to 1.9 min (bands at 394 k-points) on 16 vCPUs (AMD EPYC), summing to 3.6 min.", "Together these used 5.6 vCPU-hours."]}}